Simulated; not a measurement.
{"formula": "BaSr3O4", "space_group": "Pm-3m", "property": "band gap", "method": {"name": "HSE06, without phonons or spin–orbit coupling, but for the values that name the coupling", "program": "dft", "known_error": "In our tests on 150 semiconductors to which it gave 1 to 4 eV, HSE06 missed the measured gap by 0.3 eV on average, and was up to about 1 eV too narrow in ionic ones."}, "notes": ["The change that spin–orbit coupling makes to the gap is from HSE06 made self-consistent with it.", "In our tests on 16 gaps under 4 eV, HSE06 with the coupling was 0.2 eV narrower than measured on average, and it can be 1 eV narrower in an ionic crystal."], "caution": "The crystal's structure or ground state is in some doubt; see the notes after the results.", "structure": {"cell": {"a": 5.272}, "sites": [["Ba", "1a", 0, 0, 0], ["Sr", "3c", 0, 0.5, 0.5], ["O", "1b", 0.5, 0.5, 0.5], ["O", "3d", 0.5, 0, 0]], "relaxed_in": "r²SCAN", "starting_structure": "a calculated one from the Materials Project"}, "values": {"band_gap_eV": 3.93, "gap_type": "direct", "valence_top_at": "Γ", "conduction_bottom_at": "Γ", "least_direct_gap_eV": 3.93, "band_gap_with_spin_orbit_eV": 3.81, "least_direct_gap_with_spin_orbit_eV": 3.81}, "ground_state": {"method": "r²SCAN", "program": "dft", "energy_above_hull_meV_per_atom": 43, "band_gap_eV": 2.93, "magnetic_order": "none"}, "notes_on_the_results": {"notes": ["The remaining notes are on the crystal's structure and ground state.", "Another structure of this formula, one from Alexandria in space group Cmmm, lies 17 meV per atom below the crystal."]}, "run_times": {"this_property": ["HSE06 single point with band energies (8 atoms, 54 k-points, bands at 2 k-points): 10 s on 16 vCPUs (AMD EPYC).", "r²SCAN+SOC single point with band energies (8 atoms, 54 k-points, with a search for the band edges over many further k-points): 7 s on 16 vCPUs (AMD EPYC).", "HSE06+SOC single point (8 atoms, 54 k-points): 26 s on 16 vCPUs (AMD EPYC).", "Together these used 11 vCPU-minutes."]}}